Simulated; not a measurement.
{"formula": "K2CdSnBr6", "space_group": "R3", "property": "effective masses", "method": {"name": "r²SCAN+rVV10 without spin–orbit coupling or phonons, as the bare bands' conductivity masses, averaged over each edge's carriers at 300 K", "program": "The DFT code and BoltzTraP2 26.3.1", "known_error": "In our tests against HSE06 with spin–orbit coupling, r²SCAN's mean masses were 8% off for the electrons of 12 semiconductors and 13% off for the holes of nine, which were mostly too light."}, "notes": ["A carrier's mass is the harmonic mean over directions.", "The distance to the next band is the least at one k-point, among the states within 0.1 eV of the edge.", "Spin–orbit coupling on its heavy atoms can change the masses markedly.", "Coordinates of k are in the reciprocal axes of the conventional cell.", "The remaining notes are on the crystal's structure and ground state.", "The gap of a halide in r²SCAN+rVV10 is typically 25 to 35% too narrow, by our tests."], "values": {"electron_mass_mₑ": 0.42, "electron_masses_by_direction_mₑ": {"in the ab plane": 0.42, "along c": 0.41}, "electron_density_of_states_mass_mₑ": 0.86, "effective_density_of_conduction_states_at_300_K_per_cm3": 2e+19, "conduction_bottom_at": "zone-boundary point k = (0.5, 0, 0.5)", "distance_to_the_next_conduction_band_eV": 1.75, "hole_mass_mₑ": 0.96, "hole_masses_by_direction_mₑ": {"in the ab plane": 1.0, "along c": 0.87}, "hole_density_of_states_mass_mₑ": 2.8, "effective_density_of_valence_states_at_300_K_per_cm3": 1.2e+20, "valence_top_at": "zone-boundary point k = (0, 0.5, 1)", "distance_to_the_next_valence_band_eV": 1.27}, "structure": {"cell": {"a": 7.816, "c": 19.053}, "sites": [["K", "3a", 0, 0, 0], ["K", "3a", 0, 0, 0.4989], ["Cd", "3a", 0, 0, 0.7222], ["Sn", "3a", 0, 0, 0.2229], ["Br", "9b", 0.0052, 0.4097, 0.4646], ["Br", "9b", 0.0829, 0.7302, 0.3011]], "relaxed_in": "r²SCAN+rVV10", "starting_structure": "a calculated one from the Alexandria database"}, "ground_state": {"method": "r²SCAN+rVV10", "program": "dft", "energy_above_hull_meV_per_atom": 47, "magnetic_order": "none"}, "run_times": {"this_property": ["r²SCAN+rVV10 single point with band energies, 2 runs (10 atoms, 3×3×3 k-mesh): 11 s (bands at 7 k-points) and 18 s (bands at 30 k-points) on 4 vCPUs (Intel Xeon).", "r²SCAN+rVV10 single point with band energies, 4 runs (10 atoms, 3×3×3 k-mesh): from 14 s (bands at 320 k-points) to 25 s (bands at 261 k-points) on 16 vCPUs, summing to 84 s.", "BoltzTraP2, band interpolation and Boltzmann transport (10 atoms, 2 bands, 474 irreducible k-points): 19 s on 4 vCPUs (AMD EPYC).", "Together these used 26 vCPU-minutes."]}}